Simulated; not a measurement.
{"formula": "CsPaPo3", "space_group": "Pm-3m", "property": "band gap", "method": {"name": "HSE06, without phonons or spin–orbit coupling, but for the values that name the coupling", "program": "dft", "known_error": "In our three tests on gaps that end in an empty f level, HSE06 without spin–orbit coupling lay 0 to 1.1 eV above the measured optical gap."}, "notes": ["The change that spin–orbit coupling makes to the gap is from HSE06 made self-consistent with it.", "The remaining notes are on the crystal's structure and ground state.", "Nearly all the compounds of Po from which the hull is built are copies of like elements' compounds, so a missing competing phase is likelier than usual.", "Few compounds of Pa have been made, so a missing competing phase is likelier than usual."], "caution": "Some of these results are doubtful; see the notes after them.", "structure": {"cell": {"a": 6.054}, "sites": [["Cs", "1a", 0, 0, 0], ["Pa", "1b", 0.5, 0.5, 0.5], ["Po", "3c", 0, 0.5, 0.5]], "relaxed_in": "r²SCAN+rVV10", "starting_structure": "a guess, made by putting other elements into another crystal's structure, with its cell estimated from like compounds, by learned potentials and a fit to DFT's volumes"}, "values": {"band_gap_eV": 0.62, "gap_type": "indirect", "valence_top_at": "R", "conduction_bottom_at": "Γ", "least_direct_gap_eV": 0.67, "least_direct_gap_at": "R", "band_gap_with_spin_orbit_eV": 0.0}, "ground_state": {"method": "r²SCAN+rVV10", "program": "dft", "energy_above_hull_meV_per_atom": 30, "band_gap_eV": 0.39, "band_gap_with_spin_orbit_eV": 0.0, "magnetic_order": "none"}, "notes_on_the_results": {"notes": ["With the coupling, any gap is under 0.05 eV.", "The remaining notes are on the crystal's structure and ground state.", "Spin–orbit coupling takes the ground state's density of states at the Fermi level from 0.00 to 0.32 per eV per atom."]}, "run_times": {"this_property": ["HSE06 single point with band energies (5 atoms, 5×5×5 k-mesh, bands at 3 k-points): 3.0 min on 16 vCPUs (Intel Xeon).", "HSE06+SOC single point with band energies (5 atoms, 5×5×5 k-mesh, bands at 2 k-points): 4.3 min on 32 vCPUs (Intel Xeon).", "Together these used 3.1 vCPU-hours."]}}